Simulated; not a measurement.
{"formula": "Sr2LaPaS6", "space_group": "R3", "property": "relaxed structure and formation energy", "method": {"name": "r²SCAN+rVV10", "program": "dft", "known_error": "On compounds of Pa to Cm in our tests, with or without rVV10, it missed over 50 measured formation enthalpies by 0.07 to 0.08 eV per atom and 147 volumes by 2.2% on average. Its competing phases and elements may have used any of our builds. Put on one zero, their energies agreed within 0.13 meV per atom in nine of ten, but about one magnetic run in fifty ended in another state."}, "notes": ["A learned potential took the relaxation's first steps, and DFT finished it. No distortion of lower symmetry was looked for, except any that an order of spins or orbitals brings, so the crystal may be unstable against one.", "The values with spin–orbit coupling rest on a further run, with no atom moved. All the others leave it out. With Pa to Cm we haven't tested the coupling's effect on the formation energy against measurement, and it can differ much between functionals and between programs.", "The hull is built from a list of measured and predicted phases of these elements, in the same method. Most of those were relaxed by a learned potential and then loosely by DFT, which in a few left the potential's cell as it was.", "In our tests the cohesive energies of Th to Cm missed by up to 1 eV per atom.", "A label such as Sr1 counts that element's sites, in the structure's order.", "Our list of phases has no other structure of this formula, so none was compared.", "Few compounds of Pa have been made, so a missing competing phase is likelier than usual.", "Protactinium has no stable isotope, so this crystal is radioactive.", "The gap in r²SCAN+rVV10 is typically 20 to 30% too narrow, by our tests.", "With spin–orbit coupling a gap in r²SCAN+rVV10 is usually too narrow, so it needn't be nearer the real one than the gap without."], "structure": {"cell": {"a": 7.289, "c": 18.59}, "sites": [["Sr", "3a", 0, 0, 0], ["Sr", "3a", 0, 0, 0.4941], ["La", "3a", 0, 0, 0.2138], ["Pa", "3a", 0, 0, 0.7076], ["S", "9b", 0.0585, 0.3358, 0.7805], ["S", "9b", 0.0663, 0.6957, 0.2843]], "relaxed_in": "r²SCAN+rVV10", "before_relaxation": {"source": "a calculated one from the Alexandria database", "space_group": "R3", "cell": {"a": 7.311, "c": 18.858}, "sites": [["Sr", "3a", 0, 0, 0], ["Sr", "3a", 0, 0, 0.495], ["La", "3a", 0, 0, 0.2117], ["Pa", "3a", 0, 0, 0.7061], ["S", "9b", 0.0598, 0.3357, 0.7794], ["S", "9b", 0.0682, 0.6993, 0.284]]}}, "values": {"formation_energy_eV_per_atom": -2.217, "energy_above_hull_meV_per_atom": 65, "cohesive_energy_eV_per_atom": 5.56, "band_gap_eV": 2.36, "gap_is_direct": false, "least_direct_gap_eV": 2.37, "density_g_per_cm3": 4.3, "volume_Å3_per_atom": 28.51, "magnetic_order": "none", "formation_energy_with_spin_orbit_eV_per_atom": -2.224, "band_gap_with_spin_orbit_eV": 2.17, "least_direct_gap_with_spin_orbit_eV": 2.19, "dimensions_of_bonding": 3, "is_polar": true, "nearest_neighbours_Å": {"Pa–S": 2.64, "La–S": 2.82, "Sr–S": 2.93}, "neighbours": {"Sr1": "6 S (3 at 2.93 and 3 at 3.08 Å) [SrS₆ octahedron, angles 75 to 111°]", "Sr2": "6 S (3 at 2.98 and 3 at 3.09 Å) [SrS₆ octahedron, angles 71 to 112°]", "La": "6 S (3 at 2.82 and 3 at 2.91 Å) [LaS₆ octahedron, angles 83 to 100°]", "Pa": "6 S (3 at 2.64 and 3 at 2.65 Å) [PaS₆ octahedron, angles 85 to 96°]", "S1": "1 Pa at 2.64 Å, 1 La at 2.91 Å and 2 Sr at 2.98 and 3.08 Å", "S2": "1 Pa at 2.65 Å, 1 La at 2.82 Å and 2 Sr at 2.93 and 3.09 Å"}, "shortest_distances_of_other_pairs_Å": {"Sr–Pa": 3.97, "Sr–La": 3.98}, "lowest_mixture_of_other_formulas": [{"formula": "LaPaS4", "space_group": "R-3m", "share_of_atoms": 0.6, "formation_energy_eV_per_atom": -2.143, "structure_is_by_analogy": true}, {"formula": "SrS", "space_group": "Fm-3m", "share_of_atoms": 0.4, "formation_energy_eV_per_atom": -2.489, "structure_is_from": "the Materials Project"}], "energy_above_that_mixture_meV_per_atom": 65}, "notes_on_the_results": {"notes": ["Through its 6 S, Sr1 shares a face with 1 La, edges with 3 Pa, and corners with 6 Sr (Sr–S–Sr 117 to 123°) and 3 La. Through its 6 S, Sr2 shares a face with 1 Pa, edges with 3 La, and corners with 6 Sr (Sr–S–Sr 117 to 123°) and 3 Pa. Through its 6 S, La shares a face with 1 Sr, edges with 3 Sr, and corners with 3 Sr and 6 Pa. Through its 6 S, Pa shares a face with 1 Sr, edges with 3 Sr, and corners with 3 Sr and 6 La.", "The formation energy is relative to fcc Sr (ferromagnetic in r²SCAN+rVV10, unlike the real metal; the moments lower that metal by about 8 meV per Sr atom), double hcp La, tetragonal Pa and orthorhombic S₈.", "No moments survive from a start with parallel spins.", "The band gap is indirect, from a point near k = (0.24, 0.39, 0.88) to the zone-boundary point k = (0.5, 0, 0.5). The least direct gap lies at the zone-boundary point k = (0.5, 0, 0.5). Here k is in the reciprocal axes of the conventional cell."]}, "run_times": {"relaxation_and_ground_state": ["The learned potential PET-MAD, first guess at the structure, which DFT may not use (10 atoms): 12 s on 4 vCPUs (AMD EPYC).", "r²SCAN+rVV10 single point, 3 runs (10 atoms): from 11 s (3×3×3 k-mesh) to 24 s (50 k-points, spin-polarised) on 4 vCPUs (Intel Xeon), summing to 50 s.", "r²SCAN+rVV10 relaxation (10 atoms, 50 k-points, 5 steps): 19 s on 16 vCPUs (Intel Xeon).", "r²SCAN+rVV10 single point with band energies (10 atoms, 50 k-points, bands at 42 k-points): 10 s on 16 vCPUs (Intel Xeon).", "r²SCAN+rVV10 single point with band energies, 2 runs (10 atoms, 50 k-points): 13 s (bands at 15 k-points) and 14 s (bands at 23 k-points) on 4 vCPUs (Intel Xeon).", "r²SCAN+rVV10+SOC single point with band energies, 2 runs (10 atoms, 3×3×3 k-mesh): 10 s (bands at 10 k-points) and 12 s (with a search for the band edges over many further k-points) on 16 vCPUs (Intel Xeon).", "Together these used 20 vCPU-minutes."]}}